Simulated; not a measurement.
{"material": "monolayer HfSe₂ on Bi(0001)", "family": "contacts to monolayer semiconductors", "design": {"channel": "HfSe2", "contact": "Bi", "face": null}, "system": "monolayer HfSe₂ on Bi(0001)", "channel": "HfSe₂", "contact": "Bi", "contact_structure": "arsenic type", "contact_face": "(0001)", "method": "One unstrained sheet on a slab of the contact, relaxed in r²SCAN+rVV10 by our DFT code, with 0.1 eV of Gaussian smearing, from a structure that the learned potential PET-MAD had chosen and relaxed. The free sheet's HSE06 band edges, with spin–orbit shifts from r²SCAN in VASP, are placed by the electrostatic potential at the sheet's innermost atoms. The values are the cells' weighted mean.", "check_against_measurements": {"summary": "Against published spectra of 18 monolayers on clean conductors (such as those of Bruix et al.), hole barriers were 0.20 eV off (root mean square, and 0.64 at worst), and the change from one channel to another 0.13 eV off, while three monolayer transistors' electron barriers (Xing et al. and Liu et al.) were 0.16 to 0.63 eV under the calculated ones. The change from one contact to another is much less sure: in those spectra it was 0.23 eV off, no better than predicting no change (0.20), and in devices, mostly of thicker flakes that were calculated as one sheet, it was 0.34 eV off against 0.42, a gain that rests on one laboratory's series, with only 5 of 14 large calculated changes measured at half their size or more. One more measured contact gave no result, as its relaxation didn't settle. A later comparison, with one spectrum each of MoSSe, WSSe, PtTe₂, phosphorene, arsenene and PbI₂ (such as that of Sakano et al.), was worse: their hole barriers were 0.38 eV off (0.73 for phosphorene), and a change of channel 0.41 eV, against 0.73 for predicting none. Beyond those, only the dichalcogenides of Mo and W, PtSe₂, InSe and GaSe were compared. The other properties, the metallic compounds and most of the other contacts weren't.", "properties": {"electron barrier": {"bar": "missed, with an error of 0.23 eV in a change of contact in spectra, against 0.20 for predicting no change, though it met the bar in devices and, over all the spectra, for a change of channel", "least_change_taken_as_resolved": "0.45 eV"}, "hole barrier": {"bar": "missed, with an error of 0.23 eV in a change of contact in spectra, against 0.20 for predicting no change, though it met the bar in devices and, over all the spectra, for a change of channel", "least_change_taken_as_resolved": "0.45 eV"}}, "failed": {"a barrier's change between two contacts, against spectra": "an error in a change of 0.23 eV, against a bar of 0.40 and 0.20 for predicting no change, though it beat that against devices"}}, "limits": "This is an ideal, clean and static contact to an undoped sheet, unlike a metal that is evaporated straight onto one. The free sheet's edges are moved rigidly, which leaves out the contact's screening of the gap and the mixing of their states. Barriers read from transistors can be far lower. Only pure Fe, Co and Ni have spin, and no charge density wave is looked for, though a contact's free top layer can relax into one. The sheet can shift one thin slab's work function by up to about 0.3 eV.", "definitions": "The electron barrier is the sheet's conduction edge less the Fermi level, and the hole barrier the Fermi level less its valence edge. The spacing is between the two facing planes of atoms. The work of separation parts the two without letting either relax.", "free_sheet": {"structure": "1T", "lattice_A": [3.754, 3.754], "ionisation_energy_eV": 5.908, "electron_affinity_eV": 4.772}, "values": {"electron_barrier_eV": 0.191, "hole_barrier_eV": 0.946, "work_function_of_slab_underside_eV": 4.148, "vacuum_level_change_on_adding_sheet_eV": 0.764, "rigid_work_of_separation_J_per_m2": 0.294, "spacing_between_outer_planes_A": 3.22}, "cells": [{"contact_thickness": "6 planes", "contact_strains": [-0.0016, -0.0016], "area_A2": 158.7, "weight": 0.5, "values": {"electron_barrier_eV": 0.19, "hole_barrier_eV": 0.946, "work_function_of_slab_underside_eV": 4.15, "vacuum_level_change_on_adding_sheet_eV": 0.763, "rigid_work_of_separation_J_per_m2": 0.289, "spacing_between_outer_planes_A": 3.238}, "largest_force_eV_per_A": 0.03, "structure_from_learned_potential": {"cell_A": [[-9.386, -9.754, 0.0], [3.754, -13.006, 0.0], [0.0, 0.0, 30.333]], "symbols": ["Hf", "Se", "Se", "Hf", "Se", "Se", "Hf", "Se", "Se", "Hf", "Se", "Se", "Hf", "Se", "Se", "Hf", "Se", "Se", "Hf", "Se", "Se", "Hf", "Se", "Se", "Hf", "Se", "Se", "Hf", "Se", "Se", "Hf", "Se", "Se", "Hf", "Se", "Se", "Hf", "Se", "Se", "Bi", "Bi", "Bi", "Bi", "Bi", "Bi", "Bi", "Bi", "Bi", "Bi", "Bi", "Bi", "Bi", "Bi", "Bi", "Bi", "Bi", "Bi", "Bi", "Bi", "Bi", "Bi", "Bi", "Bi", "Bi", "Bi", "Bi", "Bi", "Bi", "Bi", "Bi", "Bi", "Bi", "Bi", "Bi", "Bi", "Bi", "Bi", "Bi", "Bi", "Bi", "Bi", "Bi", "Bi", "Bi", "Bi", "Bi", "Bi", "Bi", "Bi", "Bi", "Bi", "Bi", "Bi"], "positions_A": [[-3.785, -21.653, 21.728], [-3.794, -19.487, 23.286], [-1.882, -20.577, 20.203], [-5.655, -18.387, 21.734], [-5.649, -16.218, 23.28], [-3.779, -17.318, 20.157], [-7.542, -15.131, 21.758], [-7.548, -12.956, 23.284], [-5.673, -14.054, 20.156], [-1.916, -18.398, 21.76], [-1.917, -16.211, 23.281], [-0.032, -17.33, 20.203], [-3.786, -15.14, 21.717], [-3.788, -12.982, 23.281], [-1.9, -14.045, 20.157], [-5.663, -11.898, 21.736], [-5.684, -9.739, 23.3], [-3.765, -10.792, 20.204], [-0.041, -15.135, 21.734], [-0.014, -12.968, 23.285], [1.837, -14.051, 20.149], [-1.9, -11.89, 21.759], [-1.897, -9.736, 23.333], [-0.029, -10.771, 20.2], [-3.783, -8.649, 21.803], [-3.805, -6.464, 23.333], [-1.909, -7.552, 20.262], [1.853, -11.882, 21.726], [1.876, -9.726, 23.299], [3.733, -10.798, 20.149], [-0.02, -8.628, 21.801], [-0.017, -6.449, 23.332], [1.827, -7.541, 20.2], [-1.92, -5.379, 21.801], [-1.915, -3.185, 23.299], [-0.059, -4.316, 20.199], [-0.041, -2.13, 21.726], [-0.032, 0.036, 23.273], [1.849, -1.061, 20.151], [-3.762, -15.168, 16.965], [-5.037, -10.825, 16.966], [-6.281, -6.463, 16.963], [-0.653, -11.953, 16.969], [-1.88, -7.582, 16.922], [-3.117, -3.232, 16.965], [2.506, -8.688, 16.97], [1.285, -4.329, 16.967], [-0.007, 0.006, 16.975], [0.653, -6.862, 15.367], [-0.6, -2.528, 15.372], [1.849, -11.22, 15.376], [-5.616, -13.354, 15.355], [-6.906, -8.997, 15.371], [-4.406, -17.68, 15.354], [-2.526, -10.14, 15.368], [-3.772, -5.752, 15.364], [-1.264, -14.472, 15.356], [-6.257, -15.896, 12.821], [-7.509, -11.561, 12.821], [-5.006, -20.231, 12.821], [-3.129, -12.645, 12.821], [-4.38, -8.309, 12.821], [-1.877, -16.98, 12.821], [0.0, -9.393, 12.821], [-1.252, -5.058, 12.821], [1.252, -13.728, 12.821], [-1.877, -7.587, 11.217], [-3.129, -3.252, 11.217], [-0.626, -11.922, 11.217], [1.252, -4.335, 11.217], [3.754, -13.006, 11.217], [2.503, -8.671, 11.217], [-5.006, -10.838, 11.217], [-6.257, -6.503, 11.217], [-3.754, -15.174, 11.217], [0.626, -6.864, 8.614], [-0.626, -2.529, 8.614], [1.877, -11.2, 8.614], [-5.632, -13.367, 8.614], [-6.883, -9.032, 8.614], [-4.38, -17.702, 8.614], [-2.503, -10.116, 8.614], [-3.754, -5.78, 8.614], [-1.252, -14.451, 8.614], [-4.38, -8.309, 7.0], [-1.877, -16.98, 7.0], [-3.129, -12.645, 7.0], [-1.252, -5.058, 7.0], [1.252, -13.728, 7.0], [0.0, -9.393, 7.0], [-7.509, -11.561, 7.0], [-5.006, -20.231, 7.0], [-6.257, -15.896, 7.0]]}, "structure_after_dft": {"cell_A": [[-9.386, -9.754, 0.0], [3.754, -13.006, 0.0], [0.0, 0.0, 30.333]], "symbols": ["Hf", "Se", "Se", "Hf", "Se", "Se", "Hf", "Se", "Se", "Hf", "Se", "Se", "Hf", "Se", "Se", "Hf", "Se", "Se", "Hf", "Se", "Se", "Hf", "Se", "Se", "Hf", "Se", "Se", "Hf", "Se", "Se", "Hf", "Se", "Se", "Hf", "Se", "Se", "Hf", "Se", "Se", "Bi", "Bi", "Bi", "Bi", "Bi", "Bi", "Bi", "Bi", "Bi", "Bi", "Bi", "Bi", "Bi", "Bi", "Bi", "Bi", "Bi", "Bi", "Bi", "Bi", "Bi", "Bi", "Bi", "Bi", "Bi", "Bi", "Bi", "Bi", "Bi", "Bi", "Bi", "Bi", "Bi", "Bi", "Bi", "Bi", "Bi", "Bi", "Bi", "Bi", "Bi", "Bi", "Bi", "Bi", "Bi", "Bi", "Bi", "Bi", "Bi", "Bi", "Bi", "Bi", "Bi", "Bi"], "positions_A": [[-3.784, -21.647, 21.709], [-3.799, -19.486, 23.278], [-1.87, -20.576, 20.194], [-5.659, -18.386, 21.718], [-5.646, -16.218, 23.269], [-3.775, -17.322, 20.139], [-7.541, -15.127, 21.75], [-7.544, -12.951, 23.276], [-5.677, -14.05, 20.138], [-1.914, -18.396, 21.756], [-1.916, -16.208, 23.272], [-0.024, -17.338, 20.197], [-3.783, -15.137, 21.7], [-3.788, -12.985, 23.272], [-1.895, -14.038, 20.14], [-5.659, -11.889, 21.722], [-5.692, -9.739, 23.301], [-3.757, -10.779, 20.199], [-0.032, -15.136, 21.72], [-0.008, -12.974, 23.277], [1.84, -14.054, 20.122], [-1.895, -11.888, 21.754], [-1.896, -9.742, 23.348], [-0.031, -10.761, 20.188], [-3.781, -8.643, 21.818], [-3.808, -6.46, 23.35], [-1.909, -7.55, 20.269], [1.855, -11.883, 21.704], [1.881, -9.734, 23.296], [3.73, -10.796, 20.124], [-0.023, -8.627, 21.811], [-0.011, -6.447, 23.345], [1.817, -7.539, 20.192], [-1.916, -5.38, 21.813], [-1.907, -3.178, 23.298], [-0.064, -4.319, 20.187], [-0.034, -2.127, 21.705], [-0.03, 0.036, 23.259], [1.855, -1.054, 20.125], [-3.751, -15.167, 16.936], [-5.036, -10.824, 16.929], [-6.276, -6.451, 16.931], [-0.647, -11.961, 16.933], [-1.869, -7.585, 16.885], [-3.097, -3.223, 16.931], [2.515, -8.697, 16.932], [1.306, -4.333, 16.934], [0.004, 0.008, 16.978], [0.664, -6.862, 15.312], [-0.577, -2.515, 15.33], [1.866, -11.232, 15.329], [-5.601, -13.355, 15.292], [-6.906, -8.991, 15.329], [-4.397, -17.675, 15.293], [-2.517, -10.139, 15.313], [-3.759, -5.746, 15.314], [-1.253, -14.475, 15.294], [-6.257, -15.896, 12.802], [-7.509, -11.561, 12.802], [-5.006, -20.231, 12.802], [-3.129, -12.645, 12.802], [-4.38, -8.309, 12.802], [-1.877, -16.98, 12.802], [0.0, -9.393, 12.802], [-1.252, -5.058, 12.802], [1.252, -13.728, 12.802], [-1.877, -7.587, 11.2], [-3.129, -3.252, 11.2], [-0.626, -11.922, 11.2], [1.252, -4.335, 11.2], [3.754, -13.006, 11.2], [2.503, -8.671, 11.2], [-5.006, -10.838, 11.2], [-6.257, -6.503, 11.2], [-3.754, -15.174, 11.2], [0.626, -6.864, 8.698], [-0.626, -2.529, 8.698], [1.877, -11.2, 8.698], [-5.632, -13.367, 8.698], [-6.883, -9.032, 8.698], [-4.38, -17.702, 8.698], [-2.503, -10.116, 8.698], [-3.754, -5.78, 8.698], [-1.252, -14.451, 8.698], [-4.38, -8.309, 7.082], [-1.877, -16.98, 7.082], [-3.129, -12.645, 7.082], [-1.252, -5.058, 7.082], [1.252, -13.728, 7.082], [0.0, -9.393, 7.082], [-7.509, -11.561, 7.082], [-5.006, -20.231, 7.082], [-6.257, -15.896, 7.082]]}}, {"contact_thickness": "8 planes", "contact_strains": [-0.0016, -0.0016], "area_A2": 158.7, "weight": 0.5, "values": {"electron_barrier_eV": 0.191, "hole_barrier_eV": 0.945, "work_function_of_slab_underside_eV": 4.146, "vacuum_level_change_on_adding_sheet_eV": 0.764, "rigid_work_of_separation_J_per_m2": 0.299, "spacing_between_outer_planes_A": 3.202}, "largest_force_eV_per_A": 0.002, "structure_from_learned_potential": {"cell_A": [[-9.386, -9.754, 0.0], [3.754, -13.006, 0.0], [0.0, 0.0, 34.483]], "symbols": ["Hf", "Se", "Se", "Hf", "Se", "Se", "Hf", "Se", "Se", "Hf", "Se", "Se", "Hf", "Se", "Se", "Hf", "Se", "Se", "Hf", "Se", "Se", "Hf", "Se", "Se", "Hf", "Se", "Se", "Hf", "Se", "Se", "Hf", "Se", "Se", "Hf", "Se", "Se", "Hf", "Se", "Se", "Bi", "Bi", "Bi", "Bi", "Bi", "Bi", "Bi", "Bi", "Bi", "Bi", "Bi", "Bi", "Bi", "Bi", "Bi", "Bi", "Bi", "Bi", "Bi", "Bi", "Bi", "Bi", "Bi", "Bi", "Bi", "Bi", "Bi", "Bi", "Bi", "Bi", "Bi", "Bi", "Bi", "Bi", "Bi", "Bi", "Bi", "Bi", "Bi", "Bi", "Bi", "Bi", "Bi", "Bi", "Bi", "Bi", "Bi", "Bi", "Bi", "Bi", "Bi", "Bi", "Bi", "Bi", "Bi", "Bi", "Bi", "Bi", "Bi", "Bi", "Bi", "Bi", "Bi", "Bi", "Bi", "Bi", "Bi", "Bi", "Bi", "Bi", "Bi", "Bi"], "positions_A": [[-7.598, -34.69, 25.908], [-7.596, -32.534, 27.483], [-5.728, -33.569, 24.35], [-9.484, -31.444, 25.956], [-9.502, -29.255, 27.479], [-7.608, -30.352, 24.414], [-11.368, -28.184, 25.904], [-11.366, -25.999, 27.427], [-9.482, -27.119, 24.347], [-5.717, -31.427, 25.952], [-5.712, -29.244, 27.476], [-3.873, -30.34, 24.344], [-7.615, -28.175, 25.946], [-7.61, -25.981, 27.443], [-5.755, -27.113, 24.34], [-9.489, -24.924, 25.878], [-9.465, -22.761, 27.433], [-7.612, -23.841, 24.292], [-3.851, -28.175, 25.897], [-3.861, -26.002, 27.428], [-1.981, -27.095, 24.3], [-5.736, -24.928, 25.868], [-5.729, -22.763, 27.419], [-3.846, -23.855, 24.296], [-7.599, -21.675, 25.872], [-7.573, -19.52, 27.446], [-5.72, -20.589, 24.295], [-1.976, -24.941, 25.883], [-2.0, -22.782, 27.449], [-0.077, -23.834, 24.357], [-3.853, -21.687, 25.874], [-3.86, -19.52, 27.43], [-1.948, -20.612, 24.352], [-5.721, -18.423, 25.877], [-5.717, -16.255, 27.425], [-3.846, -17.352, 24.301], [-3.852, -15.177, 25.865], [-3.856, -13.02, 27.43], [-1.966, -14.081, 24.305], [-3.77, -15.172, 21.114], [-5.044, -10.828, 21.111], [-6.289, -6.464, 21.111], [-0.655, -11.956, 21.112], [-1.876, -7.58, 21.071], [-3.124, -3.232, 21.116], [2.505, -8.69, 21.115], [1.281, -4.328, 21.116], [-0.015, 0.004, 21.121], [0.655, -6.86, 19.51], [-0.608, -2.531, 19.516], [1.846, -11.22, 19.515], [-5.622, -13.358, 19.496], [-6.914, -8.998, 19.514], [-4.408, -17.681, 19.493], [-2.53, -10.138, 19.514], [-3.776, -5.753, 19.513], [-1.272, -14.477, 19.5], [-6.257, -15.896, 16.968], [-7.509, -11.561, 16.968], [-5.006, -20.231, 16.968], [-3.129, -12.645, 16.968], [-4.38, -8.309, 16.968], [-1.877, -16.98, 16.968], [0.0, -9.393, 16.968], [-1.252, -5.058, 16.968], [1.252, -13.728, 16.968], [-1.877, -7.587, 15.363], [-3.129, -3.252, 15.363], [-0.626, -11.922, 15.363], [1.252, -4.335, 15.363], [3.754, -13.006, 15.363], [2.503, -8.671, 15.363], [-5.006, -10.838, 15.363], [-6.257, -6.503, 15.363], [-3.754, -15.174, 15.363], [0.626, -6.864, 12.814], [-0.626, -2.529, 12.814], [1.877, -11.2, 12.814], [-5.632, -13.367, 12.814], [-6.883, -9.032, 12.814], [-4.38, -17.702, 12.814], [-2.503, -10.116, 12.814], [-3.754, -5.78, 12.814], [-1.252, -14.451, 12.814], [-4.38, -8.309, 11.211], [-1.877, -16.98, 11.211], [-3.129, -12.645, 11.211], [-1.252, -5.058, 11.211], [1.252, -13.728, 11.211], [0.0, -9.393, 11.211], [-7.509, -11.561, 11.211], [-5.006, -20.231, 11.211], [-6.257, -15.896, 11.211], [-1.877, -7.587, 8.616], [-3.129, -3.252, 8.616], [-0.626, -11.922, 8.616], [1.252, -4.335, 8.616], [3.754, -13.006, 8.616], [2.503, -8.671, 8.616], [-5.006, -10.838, 8.616], [-6.257, -6.503, 8.616], [-3.754, -15.174, 8.616], [-6.883, -9.032, 7.0], [-4.38, -17.702, 7.0], [-5.632, -13.367, 7.0], [-3.754, -5.78, 7.0], [-1.252, -14.451, 7.0], [-2.503, -10.116, 7.0], [-0.626, -2.529, 7.0], [1.877, -11.2, 7.0], [0.626, -6.864, 7.0]]}, "structure_after_dft": {"cell_A": [[-9.386, -9.754, 0.0], [3.754, -13.006, 0.0], [0.0, 0.0, 34.483]], "symbols": ["Hf", "Se", "Se", "Hf", "Se", "Se", "Hf", "Se", "Se", "Hf", "Se", "Se", "Hf", "Se", "Se", "Hf", "Se", "Se", "Hf", "Se", "Se", "Hf", "Se", "Se", "Hf", "Se", "Se", "Hf", "Se", "Se", "Hf", "Se", "Se", "Hf", "Se", "Se", "Hf", "Se", "Se", "Bi", "Bi", "Bi", "Bi", "Bi", "Bi", "Bi", "Bi", "Bi", "Bi", "Bi", "Bi", "Bi", "Bi", "Bi", "Bi", "Bi", "Bi", "Bi", "Bi", "Bi", "Bi", "Bi", "Bi", "Bi", "Bi", "Bi", "Bi", "Bi", "Bi", "Bi", "Bi", "Bi", "Bi", "Bi", "Bi", "Bi", "Bi", "Bi", "Bi", "Bi", "Bi", "Bi", "Bi", "Bi", "Bi", "Bi", "Bi", "Bi", "Bi", "Bi", "Bi", "Bi", "Bi", "Bi", "Bi", "Bi", "Bi", "Bi", "Bi", "Bi", "Bi", "Bi", "Bi", "Bi", "Bi", "Bi", "Bi", "Bi", "Bi", "Bi", "Bi"], "positions_A": [[-7.592, -34.684, 25.83], [-7.593, -32.539, 27.424], [-5.73, -33.554, 24.264], [-9.479, -31.44, 25.896], [-9.506, -29.253, 27.419], [-7.607, -30.35, 24.346], [-11.366, -28.186, 25.823], [-11.367, -25.998, 27.337], [-9.476, -27.13, 24.261], [-5.719, -31.422, 25.89], [-5.708, -29.238, 27.414], [-3.884, -30.337, 24.262], [-7.614, -28.175, 25.882], [-7.605, -25.972, 27.361], [-5.763, -27.118, 24.25], [-9.484, -24.926, 25.784], [-9.457, -22.767, 27.346], [-7.611, -23.841, 24.187], [-3.852, -28.168, 25.816], [-3.857, -25.994, 27.341], [-1.986, -27.092, 24.204], [-5.732, -24.924, 25.767], [-5.727, -22.763, 27.325], [-3.839, -23.85, 24.192], [-7.596, -21.672, 25.774], [-7.567, -19.525, 27.367], [-5.721, -20.586, 24.192], [-1.969, -24.933, 25.792], [-2.006, -22.784, 27.372], [-0.066, -23.82, 24.275], [-3.849, -21.684, 25.778], [-3.864, -19.522, 27.345], [-1.933, -20.615, 24.265], [-5.724, -18.421, 25.787], [-5.712, -16.253, 27.335], [-3.841, -17.358, 24.205], [-3.848, -15.173, 25.767], [-3.854, -13.024, 27.342], [-1.96, -14.07, 24.208], [-3.758, -15.175, 21.042], [-5.043, -10.828, 21.031], [-6.28, -6.454, 21.034], [-0.654, -11.97, 21.038], [-1.871, -7.588, 20.989], [-3.101, -3.233, 21.04], [2.512, -8.7, 21.036], [1.3, -4.336, 21.042], [-0.006, 0.002, 21.086], [0.663, -6.864, 19.417], [-0.583, -2.521, 19.439], [1.859, -11.237, 19.437], [-5.607, -13.362, 19.399], [-6.917, -8.995, 19.437], [-4.402, -17.681, 19.396], [-2.522, -10.144, 19.42], [-3.763, -5.753, 19.418], [-1.259, -14.486, 19.403], [-6.257, -15.896, 16.949], [-7.509, -11.561, 16.949], [-5.006, -20.231, 16.949], [-3.129, -12.645, 16.949], [-4.38, -8.309, 16.949], [-1.877, -16.98, 16.949], [0.0, -9.393, 16.949], [-1.252, -5.058, 16.949], [1.252, -13.728, 16.949], [-1.877, -7.587, 15.338], [-3.129, -3.252, 15.338], [-0.626, -11.922, 15.338], [1.252, -4.335, 15.338], [3.754, -13.006, 15.338], [2.503, -8.671, 15.338], [-5.006, -10.838, 15.338], [-6.257, -6.503, 15.338], [-3.754, -15.174, 15.338], [0.626, -6.864, 12.908], [-0.626, -2.529, 12.908], [1.877, -11.2, 12.908], [-5.632, -13.367, 12.908], [-6.883, -9.032, 12.908], [-4.38, -17.702, 12.908], [-2.503, -10.116, 12.908], [-3.754, -5.78, 12.908], [-1.252, -14.451, 12.908], [-4.38, -8.309, 11.3], [-1.877, -16.98, 11.3], [-3.129, -12.645, 11.3], [-1.252, -5.058, 11.3], [1.252, -13.728, 11.3], [0.0, -9.393, 11.3], [-7.509, -11.561, 11.3], [-5.006, -20.231, 11.3], [-6.257, -15.896, 11.3], [-1.877, -7.587, 8.82], [-3.129, -3.252, 8.82], [-0.626, -11.922, 8.82], [1.252, -4.335, 8.82], [3.754, -13.006, 8.82], [2.503, -8.671, 8.82], [-5.006, -10.838, 8.82], [-6.257, -6.503, 8.82], [-3.754, -15.174, 8.82], [-6.883, -9.032, 7.205], [-4.38, -17.702, 7.205], [-5.632, -13.367, 7.205], [-3.754, -5.78, 7.205], [-1.252, -14.451, 7.205], [-2.503, -10.116, 7.205], [-0.626, -2.529, 7.205], [1.877, -11.2, 7.205], [0.626, -6.864, 7.205]]}}], "notes_on_the_results": {"notes": ["in the slab's own method the sheet's conduction edge lies at +0.02 eV from the Fermi level, so with 0.1 eV of smearing electrons enter that band and hold the Fermi level there; the electron barrier uses HSE06's edge with its spin–orbit shift, which lies at +0.17 eV from that one"]}, "run_times": ["starting structure from the learned potential PET-MAD, 2 runs (93 to 111 atoms): 27 to 28 s each on 16 vCPUs (Intel Xeon).", "r²SCAN+rVV10 relaxation in our DFT code (93 atoms): 1,096 s on 16 vCPUs (AMD EPYC).", "r²SCAN+rVV10 single point in our DFT code, 2 runs (93 to 111 atoms): 169 to 267 s each on 60 vCPUs (AMD EPYC).", "r²SCAN+rVV10 single points on the whole and its two parts in our DFT code (93 atoms): 416 s on 16 vCPUs (AMD EPYC).", "r²SCAN+rVV10 relaxation in our DFT code (111 atoms): 853 s on 60 vCPUs (AMD EPYC).", "r²SCAN+rVV10 single points on the whole and its two parts in our DFT code (111 atoms): 274 s on 60 vCPUs (AMD EPYC)."]}